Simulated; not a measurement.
{"formula": "Ca2Ni2Sn", "space_group": "C2/c", "property": "band gap", "method": {"name": "HSE06, without phonons or spin–orbit coupling", "program": "dft", "known_error": "In our tests HSE06 closed several narrow gaps, of up to 0.3 eV, and an optical one of 0.75 eV. A zero can also be false where the real crystal has a lower symmetry."}, "values": {"band_gap_eV": 0.0, "band_gap_with_spin_orbit_eV": null}, "structure": {"cell": {"a": 9.527, "b": 5.638, "c": 7.882, "beta": 102.62}, "sites": [["Ca", "8f", 0.1487, 0.137, 0.1479], ["Ni", "8f", 0.1397, 0.3564, 0.5001], ["Sn", "4e", 0, 0.6264, 0.25]], "relaxed_in": "r²SCAN", "starting_structure": "a calculated one from the Alexandria database"}, "ground_state": {"method": "r²SCAN", "program": "dft", "energy_above_hull_meV_per_atom": 93, "band_gap_eV": 0.0, "band_gap_with_spin_orbit_eV": 0.0, "magnetic_order": "none"}, "notes_on_the_results": {"notes": ["HSE06 with spin–orbit coupling wasn't run, since so plain a metal would have no gap with it either."]}, "run_times": {"this_property": ["HSE06 single point with band energies (10 atoms, 75 k-points, bands at 15 k-points): 41 s on 16 vCPUs (AMD EPYC)."]}}